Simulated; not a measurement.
{"formula": "LuCu2Si2", "space_group": "I4/mmm", "property": "plasma frequency and Fermi velocity", "method": {"name": "r²SCAN", "program": "The DFT code and BoltzTraP2 26.3.1", "known_error": "In our tests on 28 metals, its plasma frequencies missed the measured ones by 13% in the median and were mostly too high, most of all in the magnets Fe and FeSn, at 1.7 and 2.6 times the measured."}, "notes": ["BoltzTraP2 interpolated the bands from 264 irreducible k-points. The sums over the Fermi surface are at 300 K, without spin–orbit coupling. The plasma frequency is Drude's, unscreened. All electrons are taken to have one mean free path λ, which isn't calculated. Correlations that make electrons heavier are left out."], "structure": {"cell": {"a": 3.889, "c": 9.936}, "sites": [["Lu", "2a", 0, 0, 0], ["Cu", "4d", 0, 0.5, 0.25], ["Si", "4e", 0, 0, 0.3837]], "relaxed_in": "r²SCAN", "starting_structure": "a calculated one from the Materials Project"}, "values": {"plasma_frequency_eV": 4.85, "rms_fermi_velocity_1e5_m_per_s": 8.41, "resistivity_times_mean_free_path_1e-16_ohm_m2": 18.3, "lowest_plasma_frequency_eV": 4.45, "highest_plasma_frequency_eV": 5.04, "resistivity_times_mean_free_path_along_best_axis_1e-16_ohm_m2": 18.1, "resistivity_times_mean_free_path_along_worst_axis_1e-16_ohm_m2": 18.6}, "ground_state": {"method": "r²SCAN", "program": "dft", "energy_above_hull_meV_per_atom": 0, "magnetic_order": "none"}, "notes_on_the_results": {"notes": ["The plasma frequency is 5.04 eV in the ab plane and 4.45 along c, with a root mean square of 4.85. On their own k-mesh, these sums have 0.19 states per eV and atom at the Fermi level.", "The resistivity times λ is 18.1 × 10⁻¹⁶ Ω m² in the ab plane and 18.6 along c, with a harmonic mean of 18.3."]}, "run_times": {"this_property": ["r²SCAN single point with band energies, 3 runs (5 atoms, 576 k-points): from 11 s (bands at 100 k-points) to 14 s (bands at 320 k-points) on 4 vCPUs (AMD EPYC), summing to 36 s.", "BoltzTraP2, band interpolation and Boltzmann transport, 2 runs (5 atoms, 2 bands): 5 s (100 irreducible k-points) and 5 s (264 irreducible k-points) on 4 vCPUs (AMD EPYC).", "Together these used 3.1 vCPU-minutes."]}}